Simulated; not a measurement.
{"material": "amorphous SiO₂/largely crystalline HfO₂ with an oxide layer of Sc, at 3.6×10¹⁴ cations/cm²", "family": "thinner and thicker dipole layers between amorphous silica and largely crystalline hafnia", "design": {"dopant": "Sc", "codopant": null, "share": 50, "cations": 4}, "added_cations_1e14_per_cm2": {"Sc": 3.63}, "method": "Learned potentials made this structure. NEP89 quenched the two films, and PET-MAD relaxed them, and then, with every mass set to 25 u, melted the middle of the stack at 5000 K, held it at 3200 K for 4.5 ps, cooled it to 1400 K in 9 ps and then to 100 K, and relaxed it. r²SCAN at 500 eV (PAW, Γ point, dipole correction) then relaxed it for up to 12 steps, towards 0.12 eV/Å. Atoms tagged 0 stayed where the potentials put them, and those tagged 2 moved as one body. The undoped stacks' and crystalline oxides' values were calculated beforehand in the DFT code, with the same PAW files. A threshold shift is the vacuum step of a blank, which is the same stack with a layer of HfO₂, less this stack's. The blank's layer has as many cations as this one. What HSE06 adds to the blank is taken from a blank with eight. No cell was tested for whether bonds still join the silica to the hafnia.", "check_against_measurements": "At this dose the method failed its check. With La, Al and Y, mean shifts from the blank were 0.165 V off, where predicting no shift gives 0.166, though the three came out in the measured order. From the stack with no layer, which wasn't the check's zero, they were 0.05 V off. The measured values were interpolated or scaled from other doses, and the other elements and quantities are unchecked at this one. Measured with Sc alone, in other stacks: −0.05 V for a whole film of its oxide, with fixed charge taken out (Adachi et al., ECS Transactions 11(4), 157, 2007).", "limits": "There is no silicon channel, gate metal or fixed charge, and the layer was put at the interface by hand. The potentials have no explicit long-range electrostatics. PET-MAD's energies favour large dipoles more than r²SCAN's do, so it probably exaggerates differences between layers. The slab's free faces can set its gap. The melt's height is fixed by an assumed volume for each oxide, which the added thickness mostly repeats.", "note": "This is one small glass. Its step scatters from glass to glass by 0.6 to 1.2 V, depending on the layer, so only the mean of many is a prediction. A state's shares are as the DFT code divides it among the atoms, and another division would give other shares.", "zero_of_the_shifts": "The blank only adds HfO₂ to HfO₂, which should shift nothing, yet its vacuum step lies 0.21 ± 0.05 V from that of the stack with no layer, for an unknown cause. So the zero of these shifts is unsure by about that much, and those from the blank were mostly more negative than the measured ones. This layer's mean shift is negative from the blank and positive from the stack with no layer, so the calculation doesn't show which way it moves a threshold.", "threshold_shift_of_all_cells_V": {"mean": -0.007, "standard_error": 0.067, "cells": 128, "mean_from_the_stack_with_no_layer": 0.206}, "r2SCAN": {"vacuum_step_hafnia_less_silica_eV": -0.525, "slab_gap_eV": 4.265, "highest_filled_state_shares": {"O": 0.95, "Si": 0.0, "Hf": 0.05, "Sc": 0.0}, "lowest_empty_state_shares": {"O": 0.39, "Si": 0.03, "Hf": 0.22, "Sc": 0.36}, "threshold_shift_V": -0.922, "largest_force_left_eV_per_angstrom": 0.476, "dopants": {"Sc": {"effective_coordination_number": 4.48, "oxygen_bond_angstrom": 2.047, "share_of_its_oxygens_on_Si": 0.33, "share_of_its_oxygens_on_Hf": 0.67}}, "Si_O_Si_bridges": 44, "oxygens_on_one_Si": 8, "O_O_bonds": 0}, "structure_from_the_learned_potentials": {"cell_angstrom": [10.5, 10.5, 27.0], "elements": "O Si O O O O Si O O O Si O O Si O O Si Si Si O O Si O O O Si Si O Si O O O Si O O Si Si O O Si O Si O Si O O O O Si Si O O Si O O Si O O Si O O O O O O O Si O O O Si O O O Hf O O O O O Hf O O Hf O O Hf O O O Hf O O O Hf O O O Hf O Hf O O O O O O O O O O O Hf O O Hf Hf Hf O O Hf O O Hf Hf Hf Hf Hf Hf Hf O O O Hf Hf Hf O O O O O O Hf O O O Sc Sc O Sc O O O Sc", "tags": "0100100010110011011101001011001101001001100010000001001000010111011011111122122211121122122121122121112221121222221121222221212221111111211112121111111111", "positions_angstrom": [[7.891, 5.193, 6.139], [9.201, 2.313, 10.211], [6.822, 0.282, 7.869], [1.609, 0.13, 7.819], [1.657, 1.31, 10.189], [0.536, 1.276, 5.698], [8.693, 3.921, 6.803], [8.406, 7.182, 7.84], [0.491, 9.981, 11.745], [0.491, 7.145, 7.732], [8.423, 4.998, 9.694], [7.8, 1.778, 9.681], [2.058, 3.404, 5.189], [9.74, 7.282, 8.779], [9.462, 6.191, 9.951], [7.106, 8.837, 9.667], [4.563, 2.6, 8.078], [2.123, 6.775, 11.775], [0.858, 1.052, 11.614], [6.903, 5.34, 9.396], [5.439, 8.671, 7.572], [10.224, 8.638, 11.269], [3.94, 5.146, 5.05], [1.858, 6.798, 5.46], [1.502, 1.78, 12.881], [4.308, 0.776, 5.749], [5.709, 6.158, 10.098], [8.689, 8.457, 11.781], [6.03, 9.64, 8.722], [7.02, 7.79, 5.666], [5.601, 1.998, 11.631], [6.176, 9.164, 12.124], [7.302, 1.797, 8.135], [10.1, 8.616, 9.629], [4.41, 7.724, 5.304], [0.564, 7.515, 6.136], [7.168, 8.343, 11.219], [9.622, 7.086, 5.508], [4.414, 2.258, 5.0], [5.662, 2.025, 13.268], [0.635, 7.445, 11.848], [1.221, 1.483, 8.622], [6.127, 2.892, 8.175], [3.434, 6.524, 5.786], [3.672, 0.385, 11.793], [3.928, 3.719, 7.123], [5.436, 10.142, 5.392], [4.317, 1.161, 7.34], [8.194, 6.815, 6.26], [3.628, 3.622, 5.534], [8.135, 2.38, 6.851], [1.999, 3.03, 15.762], [0.884, 2.815, 6.118], [3.536, 6.479, 7.396], [10.138, 1.892, 8.951], [1.424, 10.497, 6.197], [8.848, 4.271, 8.364], [2.868, 0.084, 5.461], [5.616, 8.594, 5.955], [6.903, 3.078, 13.67], [0.703, 9.109, 5.879], [6.573, 6.789, 11.321], [4.365, 2.628, 14.068], [5.077, 10.457, 9.729], [10.112, 3.799, 6.03], [3.994, 2.298, 9.585], [3.58, 6.396, 9.064], [1.507, 2.741, 7.634], [4.794, 7.419, 9.554], [9.854, 1.746, 11.549], [4.542, 1.176, 10.67], [2.318, 6.547, 10.09], [4.778, 3.735, 17.27], [7.876, 3.676, 16.682], [10.046, 0.602, 20.47], [8.299, 9.986, 20.184], [6.793, 8.516, 16.97], [6.547, 9.664, 21.995], [8.297, 7.262, 19.991], [8.294, 2.012, 19.984], [9.618, 4.831, 16.537], [2.874, 5.788, 18.418], [0.958, 0.688, 15.902], [4.796, 8.516, 21.572], [10.037, 5.997, 18.278], [10.18, 3.236, 17.66], [1.295, 8.518, 21.576], [1.295, 4.739, 20.186], [10.093, 0.746, 18.18], [4.795, 9.987, 20.181], [8.295, 3.263, 21.57], [6.568, 6.041, 18.402], [8.296, 4.737, 20.184], [7.716, 5.948, 13.632], [8.098, 7.441, 17.949], [3.047, 1.971, 21.94], [3.05, 7.222, 21.948], [1.569, 8.732, 16.711], [6.546, 5.851, 20.475], [2.961, 1.193, 18.218], [3.503, 9.006, 16.047], [5.892, 0.513, 13.863], [4.794, 4.738, 20.185], [6.542, 7.223, 21.943], [6.545, 1.971, 21.938], [8.35, 9.005, 15.046], [4.73, 10.331, 16.818], [4.792, 7.263, 19.988], [5.361, 8.589, 14.738], [4.794, 2.012, 19.984], [10.042, 1.97, 21.943], [1.295, 9.988, 20.183], [3.045, 0.602, 20.469], [1.292, 7.265, 19.994], [4.45, 5.13, 9.744], [9.954, 9.849, 16.345], [8.297, 8.515, 21.574], [8.386, 2.018, 17.791], [3.044, 9.664, 21.996], [1.292, 2.015, 19.986], [4.794, 3.263, 21.57], [10.047, 9.662, 21.999], [10.043, 7.22, 21.952], [1.37, 6.964, 17.7], [10.045, 5.853, 20.478], [1.233, 1.928, 17.455], [1.294, 3.265, 21.572], [6.548, 0.6, 20.468], [3.044, 5.853, 20.477], [4.383, 9.344, 12.891], [2.03, 5.495, 12.78], [3.641, 7.141, 16.566], [3.084, 10.015, 14.378], [4.773, 5.768, 17.543], [4.876, 1.73, 17.797], [6.582, 10.288, 15.689], [6.545, 4.411, 21.998], [6.079, 1.79, 16.14], [9.748, 8.551, 17.768], [0.977, 5.769, 16.094], [6.66, 1.011, 18.436], [10.045, 4.41, 22.0], [7.055, 7.262, 14.965], [3.044, 4.411, 22.0], [8.785, 3.874, 10.853], [3.298, 7.797, 12.274], [1.464, 4.62, 14.489], [8.456, 4.288, 13.155], [8.408, 0.686, 16.287], [6.083, 3.695, 15.576], [5.789, 5.748, 15.735], [8.422, 6.432, 16.238], [9.956, 4.258, 14.517], [2.568, 1.525, 14.446]]}, "structure_after_r2SCAN": {"cell_angstrom": [10.5, 10.5, 27.0], "elements": "O Si O O O O Si O O O Si O O Si O O Si Si Si O O Si O O O Si Si O Si O O O Si O O Si Si O O Si O Si O Si O O O O Si Si O O Si O O Si O O Si O O O O O O O Si O O O Si O O O Hf O O O O O Hf O O Hf O O Hf O O O Hf O O O Hf O O O Hf O Hf O O O O O O O O O O O Hf O O Hf Hf Hf O O Hf O O Hf Hf Hf Hf Hf Hf Hf O O O Hf Hf Hf O O O O O O Hf O O O Sc Sc O Sc O O O Sc", "tags": "0100100010110011011101001011001101001001100010000001001000010111011011111122122211121122122121122121112221121222221121222221212221111111211112121111111111", "positions_angstrom": [[7.891, 5.193, 6.139], [9.208, 2.304, 10.17], [6.822, 0.282, 7.869], [1.609, 0.13, 7.819], [1.628, 1.343, 10.189], [0.536, 1.276, 5.698], [8.693, 3.921, 6.803], [8.406, 7.182, 7.84], [0.461, 10.01, 11.746], [0.491, 7.145, 7.732], [8.426, 5.012, 9.688], [7.798, 1.76, 9.68], [2.058, 3.404, 5.189], [9.74, 7.282, 8.779], [9.489, 6.181, 9.94], [7.128, 8.834, 9.618], [4.563, 2.6, 8.078], [2.047, 6.667, 11.65], [0.861, 1.078, 11.623], [6.912, 5.392, 9.434], [5.439, 8.671, 7.572], [10.215, 8.662, 11.241], [3.94, 5.146, 5.05], [1.858, 6.798, 5.46], [1.496, 1.845, 12.874], [4.308, 0.776, 5.749], [5.694, 6.203, 10.115], [8.672, 8.5, 11.739], [6.03, 9.64, 8.722], [7.02, 7.79, 5.666], [5.544, 1.878, 11.573], [6.093, 9.271, 11.948], [7.302, 1.797, 8.135], [10.086, 8.637, 9.602], [4.41, 7.724, 5.304], [0.564, 7.515, 6.136], [7.149, 8.403, 11.188], [9.622, 7.086, 5.508], [4.414, 2.258, 5.0], [5.642, 1.824, 13.197], [0.62, 7.457, 11.791], [1.221, 1.483, 8.622], [6.127, 2.892, 8.175], [3.434, 6.524, 5.786], [3.546, 0.326, 11.681], [3.928, 3.719, 7.123], [5.436, 10.142, 5.392], [4.317, 1.161, 7.34], [8.194, 6.815, 6.26], [3.628, 3.622, 5.534], [8.135, 2.38, 6.851], [2.007, 2.917, 15.654], [0.884, 2.815, 6.118], [3.536, 6.479, 7.396], [10.121, 1.854, 8.907], [1.424, 10.497, 6.197], [8.848, 4.271, 8.364], [2.868, 0.084, 5.461], [5.616, 8.594, 5.955], [6.946, 2.753, 13.57], [0.703, 9.109, 5.879], [6.528, 6.864, 11.343], [4.42, 2.512, 14.055], [5.008, 10.429, 9.658], [10.112, 3.799, 6.03], [3.952, 2.292, 9.557], [3.566, 6.38, 9.048], [1.507, 2.741, 7.634], [4.753, 7.433, 9.546], [9.841, 1.765, 11.528], [4.457, 1.121, 10.611], [2.232, 6.472, 9.969], [4.748, 3.483, 17.055], [7.788, 3.605, 16.422], [9.973, 0.316, 20.16], [8.226, 9.7, 19.873], [6.632, 8.366, 16.8], [6.474, 9.378, 21.685], [8.224, 6.976, 19.681], [8.221, 1.726, 19.674], [9.546, 4.655, 16.302], [2.737, 5.354, 18.11], [1.108, 0.564, 15.776], [4.722, 8.23, 21.262], [9.996, 5.725, 17.996], [10.015, 2.945, 17.305], [1.222, 8.232, 21.266], [1.222, 4.454, 19.876], [10.136, 0.457, 17.919], [4.722, 9.701, 19.871], [8.222, 2.977, 21.26], [6.515, 5.791, 18.107], [8.223, 4.451, 19.874], [7.528, 5.554, 13.447], [7.985, 7.255, 17.658], [2.974, 1.685, 21.63], [2.977, 6.936, 21.638], [1.457, 8.503, 16.32], [6.473, 5.565, 20.165], [2.928, 0.933, 17.997], [3.462, 8.847, 15.796], [5.718, 0.318, 13.791], [4.72, 4.453, 19.874], [6.469, 6.937, 21.633], [6.472, 1.685, 21.628], [7.868, 8.701, 14.597], [4.603, 10.322, 16.372], [4.719, 6.978, 19.678], [5.086, 8.283, 14.518], [4.72, 1.727, 19.674], [9.969, 1.684, 21.633], [1.222, 9.702, 19.873], [2.972, 0.316, 20.159], [1.219, 6.98, 19.684], [4.46, 5.143, 9.758], [10.182, 9.711, 16.317], [8.224, 8.23, 21.264], [8.156, 1.798, 17.331], [2.971, 9.378, 21.686], [1.219, 1.729, 19.676], [4.721, 2.977, 21.26], [9.974, 9.376, 21.689], [9.97, 6.934, 21.642], [1.36, 6.73, 17.408], [9.972, 5.567, 20.168], [1.209, 1.83, 17.329], [1.221, 2.98, 21.262], [6.474, 0.314, 20.158], [2.971, 5.568, 20.166], [4.279, 9.21, 12.728], [1.924, 5.356, 12.582], [3.536, 7.124, 16.738], [2.926, 9.841, 14.132], [4.666, 5.55, 17.379], [4.835, 1.507, 17.554], [6.612, 10.03, 15.493], [6.472, 4.126, 21.688], [6.354, 1.652, 16.077], [9.696, 8.265, 17.505], [0.935, 5.596, 15.804], [6.592, 0.619, 18.138], [9.972, 4.125, 21.69], [6.852, 6.957, 14.679], [2.97, 4.126, 21.69], [8.78, 3.85, 10.805], [3.276, 7.624, 12.104], [1.408, 4.367, 14.264], [8.441, 3.964, 13.011], [8.505, 0.38, 15.925], [5.995, 3.554, 15.37], [5.512, 5.554, 15.53], [8.282, 6.246, 15.956], [9.933, 4.023, 14.314], [2.593, 1.359, 14.42]]}, "run_times": ["melt and quench of 2 cells with the learned potential PET-MAD, 64 runs (154 atoms): 1,883 to 4,346 s each on 4 vCPUs (AMD EPYC, Intel Xeon).", "r²SCAN relaxation, 128 runs (154 atoms): 101 to 874 s each on 16 vCPUs (AMD EPYC, Intel Xeon).", "HSE06 single point, 4 runs (154 atoms): 328 to 434 s each on 16 vCPUs (AMD EPYC)."]}